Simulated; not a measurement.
{"formula": "C28H26Cl6N4Pt", "space_group": "P-1", "property": "electric field gradients and quadrupole couplings", "method": {"name": "r²SCAN+rVV10", "program": "dft", "known_error": "In our tests on 74 crystals, 83 quadrupole couplings of various elements lay typically 10% from the measured ones, and within 25% four times in five, though small ones can be far off."}, "notes": ["The gradients are for atoms at rest. Vzz is the tensor's principal value of largest size. A coupling is the size of eQVzz/h, for the isotope's tabulated quadrupole moment Q (Stone, IAEA, INDC(NDS)-0833, 2021). A site's number counts its element's sites in the structure's order.", "Spin–orbit coupling is left out, which can move the gradients at and beside Pt. In our tests it moved some heavy elements' by next to nothing, and Bi's in Bi₂Se₃ by over half.", "Our tests had no ²H, and no ¹⁴N in a molecule. Where water or a CH₃, NH₃ or NH₄ group turns, a measured coupling is an average, and can be far smaller.", "The remaining notes are on the crystal's structure and ground state.", "In a crystal of molecules, the gap in r²SCAN+rVV10 was typically 35 to 45% narrower than by G₀W₀ in our tests."], "caution": "Some of these results are doubtful; see the notes after them.", "values": {"sites": {"N1": {"Vzz_1e21_V_per_m2": -9.0, "asymmetry": 0.15, "isotope": "14N", "quadrupole_coupling_size_MHz": 4.45, "highest_NQR_line_MHz": 3.5}, "N2": {"Vzz_1e21_V_per_m2": -2.91, "asymmetry": 0.69, "isotope": "14N", "quadrupole_coupling_size_MHz": 1.44, "highest_NQR_line_MHz": 1.33}, "H1": {"Vzz_1e21_V_per_m2": 2.73, "asymmetry": 0.05, "isotope": "2H", "quadrupole_coupling_size_MHz": 0.189, "highest_NQR_line_MHz": 0.144}, "H2": {"Vzz_1e21_V_per_m2": 2.76, "asymmetry": 0.06, "isotope": "2H", "quadrupole_coupling_size_MHz": 0.191, "highest_NQR_line_MHz": 0.146}, "H3": {"Vzz_1e21_V_per_m2": 2.81, "asymmetry": 0.05, "isotope": "2H", "quadrupole_coupling_size_MHz": 0.194, "highest_NQR_line_MHz": 0.148}, "H4": {"Vzz_1e21_V_per_m2": 2.79, "asymmetry": 0.07, "isotope": "2H", "quadrupole_coupling_size_MHz": 0.193, "highest_NQR_line_MHz": 0.148}, "H5": {"Vzz_1e21_V_per_m2": 2.84, "asymmetry": 0.03, "isotope": "2H", "quadrupole_coupling_size_MHz": 0.196, "highest_NQR_line_MHz": 0.149}, "H6": {"Vzz_1e21_V_per_m2": 2.72, "asymmetry": 0.04, "isotope": "2H", "quadrupole_coupling_size_MHz": 0.188, "highest_NQR_line_MHz": 0.143}, "H7": {"Vzz_1e21_V_per_m2": 2.74, "asymmetry": 0.04, "isotope": "2H", "quadrupole_coupling_size_MHz": 0.189, "highest_NQR_line_MHz": 0.144}, "H8": {"Vzz_1e21_V_per_m2": 3.1, "asymmetry": 0.14, "isotope": "2H", "quadrupole_coupling_size_MHz": 0.214, "highest_NQR_line_MHz": 0.168}, "H9": {"Vzz_1e21_V_per_m2": 2.71, "asymmetry": 0.05, "isotope": "2H", "quadrupole_coupling_size_MHz": 0.187, "highest_NQR_line_MHz": 0.143}, "H10": {"Vzz_1e21_V_per_m2": 2.71, "asymmetry": 0.03, "isotope": "2H", "quadrupole_coupling_size_MHz": 0.187, "highest_NQR_line_MHz": 0.142}, "H11": {"Vzz_1e21_V_per_m2": 2.89, "asymmetry": 0.07, "isotope": "2H", "quadrupole_coupling_size_MHz": 0.2, "highest_NQR_line_MHz": 0.153}, "H12": {"Vzz_1e21_V_per_m2": 2.73, "asymmetry": 0.03, "isotope": "2H", "quadrupole_coupling_size_MHz": 0.189, "highest_NQR_line_MHz": 0.143}, "H13": {"Vzz_1e21_V_per_m2": 2.84, "asymmetry": 0.05, "isotope": "2H", "quadrupole_coupling_size_MHz": 0.196, "highest_NQR_line_MHz": 0.15}, "Pt": {"Vzz_1e21_V_per_m2": null}, "C1": {"Vzz_1e21_V_per_m2": 4.05, "asymmetry": 0.19}, "C2": {"Vzz_1e21_V_per_m2": 3.19, "asymmetry": 0.33}, "C3": {"Vzz_1e21_V_per_m2": 3.02, "asymmetry": 0.2}, "C4": {"Vzz_1e21_V_per_m2": 2.82, "asymmetry": 0.13}, "C5": {"Vzz_1e21_V_per_m2": 2.87, "asymmetry": 0.44}, "C6": {"Vzz_1e21_V_per_m2": 3.57, "asymmetry": 0.41}, "C7": {"Vzz_1e21_V_per_m2": 2.06, "asymmetry": 0.6}, "C8": {"Vzz_1e21_V_per_m2": 0.87, "asymmetry": 0.61}, "C9": {"Vzz_1e21_V_per_m2": 2.61, "asymmetry": 0.23}, "C10": {"Vzz_1e21_V_per_m2": -2.94, "asymmetry": 0.35}, "C11": {"Vzz_1e21_V_per_m2": 4.72, "asymmetry": 0.16}, "C12": {"Vzz_1e21_V_per_m2": 2.34, "asymmetry": 0.33}, "C13": {"Vzz_1e21_V_per_m2": -3.57, "asymmetry": 0.97}, "C14": {"Vzz_1e21_V_per_m2": 1.36, "asymmetry": 0.4}, "Cl1": {"Vzz_1e21_V_per_m2": 28.0, "asymmetry": 0.04, "Vzz_axis": "towards a neighbouring Pt", "isotope": "35Cl", "quadrupole_coupling_size_MHz": 55.2, "highest_NQR_line_MHz": 27.6}, "Cl2": {"Vzz_1e21_V_per_m2": 26.9, "asymmetry": 0.06, "Vzz_axis": "towards a neighbouring Pt", "isotope": "35Cl", "quadrupole_coupling_size_MHz": 53.1, "highest_NQR_line_MHz": 26.6}, "Cl3": {"Vzz_1e21_V_per_m2": 27.3, "asymmetry": 0.03, "Vzz_axis": "towards a neighbouring Pt", "isotope": "35Cl", "quadrupole_coupling_size_MHz": 54.0, "highest_NQR_line_MHz": 27.0}}}, "structure": {"cell": {"a": 8.898, "b": 9.166, "c": 9.976, "alpha": 78.15, "beta": 65.03, "gamma": 77.08}, "sites": [["N", "2i", 0.2754, 0.3144, 0.4373], ["N", "2i", 0.3406, 0.3578, 0.667], ["H", "2i", 0.0926, 0.6508, 0.2135], ["H", "2i", 0.1017, 0.8253, 0.3744], ["H", "2i", 0.1465, 0.3876, 0.1556], ["H", "2i", 0.1807, 0.8606, 0.5764], ["H", "2i", 0.2666, 0.0546, 0.3909], ["H", "2i", 0.1992, 0.1154, 0.2396], ["H", "2i", 0.3082, 0.7479, 0.7636], ["H", "2i", 0.3382, 0.2549, 0.6437], ["H", "2i", 0.3888, 0.1308, 0.8526], ["H", "2i", 0.4099, 0.1109, 0.211], ["H", "2i", 0.4122, 0.5183, 0.8995], ["H", "2i", 0.4179, 0.8032, 0.2038], ["H", "2i", 0.4177, 0.2362, 0.9675], ["Pt", "1a", 0, 0, 0], ["C", "2i", 0.144, 0.5573, 0.2759], ["C", "2i", 0.1556, 0.7304, 0.4338], ["C", "2i", 0.1752, 0.4123, 0.2433], ["C", "2i", 0.1806, 0.5842, 0.3924], ["C", "2i", 0.1996, 0.7503, 0.5434], ["C", "2i", 0.2418, 0.2917, 0.3266], ["C", "2i", 0.2457, 0.4564, 0.4692], ["C", "2i", 0.2794, 0.134, 0.2905], ["C", "2i", 0.2676, 0.6246, 0.6222], ["C", "2i", 0.2848, 0.4795, 0.5873], ["C", "2i", 0.3171, 0.6372, 0.7359], ["C", "2i", 0.3753, 0.5098, 0.8112], ["C", "2i", 0.385, 0.3664, 0.7772], ["C", "2i", 0.4459, 0.2242, 0.8527], ["Cl", "2i", 0.0319, 0.2356, 0.0303], ["Cl", "2i", 0.1461, 0.0581, 0.7434], ["Cl", "2i", 0.2527, 0.8895, 0.0217]], "relaxed_in": "r²SCAN+rVV10", "starting_structure": "a measured one from the Crystallography Open Database"}, "ground_state": {"method": "r²SCAN+rVV10", "program": "dft", "energy_above_hull_meV_per_atom": 183, "magnetic_order": "none"}, "notes_on_the_results": {"notes": ["In 10²¹ V/m², Vzz comes out as +2.29 (asymmetry 0.98) at Pt. That isn't given as a value, since it's what is left of large parts that cancel, on which our codes have disagreed.", "By Löwdin's projections, Cl1's p orbital along the axis of Vzz holds 1.52 electrons, and the two across it 1.97 each on average; Cl2's p orbital along the axis of Vzz holds 1.52 electrons, and the two across it 1.96 each on average; Cl3's p orbital along the axis of Vzz holds 1.52 electrons, and the two across it 1.97 each on average. These counts move charge from anions to cations, so they compare only between sites with like neighbours, and to about 0.03 electron. In our tests such counts followed large changes of a gradient, but not always those of about 10%.", "Where the asymmetry is near 1, Vzz's sign and axis say little."]}, "run_times": {"this_property": ["r²SCAN+rVV10 single point with electric field gradients (65 atoms, 64 k-points): 35 s on 16 vCPUs (AMD EPYC).", "r²SCAN+rVV10 single point (65 atoms, 64 k-points): 58 s on 16 vCPUs (AMD EPYC).", "Together these used 25 vCPU-minutes."]}}